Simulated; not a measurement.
{"material": "amorphous SiO₂/largely crystalline HfO₂ with an oxide layer of 50% Hg and 50% Ta", "family": "dipole layers between amorphous silica and largely crystalline hafnia", "design": {"dopant": "Hg", "codopant": "Ta", "share": 50}, "added_cations_1e14_per_cm2": {"Hg": 3.63, "Ta": 3.63}, "method": "Learned potentials made this structure. NEP89 quenched the two films, and PET-MAD relaxed them, and then, with every mass set to 25 u, melted the middle of the stack at 5000 K, held it at 3200 K for 4.5 ps, cooled it to 1400 K in 9 ps and then to 100 K, and relaxed it. r²SCAN at 500 eV (PAW, Γ point, dipole correction) then relaxed it for up to 12 steps, towards 0.12 eV/Å. Atoms tagged 0 stayed where the potentials put them, and those tagged 2 moved as one body. The undoped stacks' and crystalline oxides' values were calculated beforehand in the DFT code, with the same PAW files. A threshold shift is the vacuum step of a blank, which is the same stack with a layer of HfO₂, less this stack's.", "check_against_measurements": "This method missed its check: for six elements, differences between mean shifts were 0.32 V off, where 0.25 was allowed and predicting no change gives 0.44. That supports a large change's direction, and not its size. The other quantities are unchecked. No measured shift was compared for Hg.", "limits": "There is no silicon channel, gate metal or fixed charge, and the layer was put at the interface by hand. The potentials have no explicit long-range electrostatics. PET-MAD's energies favour large dipoles more than r²SCAN's do, so it probably exaggerates differences between layers. The slab's free faces can set its gap. The melt's height is fixed by an assumed volume for each oxide, which the added thickness mostly repeats.", "note": "This is one small glass. Its step scatters from glass to glass by 0.6 to 1.2 V, depending on the layer, so only the mean of many is a prediction. A state's shares are as the DFT code divides it among the atoms, and another division would give other shares.", "zero_of_the_shifts": "The blank only adds HfO₂ to HfO₂, which should shift nothing, yet its vacuum step lies 0.26 ± 0.05 V from that of the stack with no layer, for an unknown cause. So the zero of these shifts is unsure by about that much, and those from the blank were mostly more negative than the measured ones.", "r2SCAN": {"vacuum_step_hafnia_less_silica_eV": -0.708, "slab_gap_eV": 2.675, "highest_filled_state_shares": {"O": 0.93, "Si": 0.03, "Hf": 0.0, "Hg": 0.04, "Ta": 0.0}, "lowest_empty_state_shares": {"O": 0.35, "Si": 0.01, "Hf": 0.04, "Hg": 0.02, "Ta": 0.58}, "threshold_shift_V": -0.709, "largest_force_left_eV_per_angstrom": 0.058, "dopants": {"Hg": {"effective_coordination_number": 2.56, "oxygen_bond_angstrom": 2.176, "share_of_its_oxygens_on_Si": 0.45, "share_of_its_oxygens_on_Hf": 0.36}, "Ta": {"effective_coordination_number": 4.81, "oxygen_bond_angstrom": 1.918, "share_of_its_oxygens_on_Si": 0.33, "share_of_its_oxygens_on_Hf": 0.5}}, "Si_O_Si_bridges": 43, "oxygens_on_one_Si": 10, "O_O_bonds": 1}, "structure_from_the_learned_potentials": {"cell_angstrom": [10.5, 10.5, 30.0], "elements": "O O O O O O Si O O O O O Si Si O O Si O O Si O O Si Si O O O Si O Si Si O O O O O Si O O O Si O O Si Si Si O Si Si Si Si Si O O Si Si O O O O O Si O O Si O O O O O O O Hf O Hf Hf O Hf Hf Hf O Hf O O O O O O O Hf Hf O Hf Hf O O O O Hf O O O Hf O O O O Hf O O O O O Hf O O O Hf Hf Hf O Hf O O O Hf Hf O O O O O O O O O O Hf Hf O O O Hf O Hg O O O Ta O O O Hg O Ta O Hg O Ta O O O Hg O Ta O", "tags": "1101110100001111010000111111010101100110101000101111100111111001100000012111212122221221212121112122112121121112211121111222212211221222212111221111111111111111111111", "positions_angstrom": [[0.748, 3.632, 16.033], [1.028, 1.872, 13.527], [5.738, 10.232, 6.597], [9.787, 9.254, 14.598], [2.397, 4.063, 11.991], [4.277, 2.461, 10.575], [6.43, 6.566, 7.825], [0.983, 6.277, 11.882], [1.25, 0.537, 7.71], [0.655, 1.933, 5.59], [3.642, 8.702, 7.035], [6.142, 5.999, 9.347], [5.916, 5.428, 12.735], [5.33, 7.122, 10.254], [10.083, 1.147, 9.305], [6.544, 0.409, 12.112], [0.728, 7.141, 8.226], [2.1, 1.7, 9.872], [9.621, 7.134, 5.68], [8.644, 1.46, 8.565], [10.139, 5.967, 7.984], [3.02, 0.403, 5.917], [3.838, 3.209, 11.995], [2.472, 1.389, 13.989], [7.671, 8.672, 12.845], [8.975, 0.375, 12.849], [7.943, 2.366, 9.757], [1.177, 4.926, 12.689], [0.461, 9.756, 5.485], [6.322, 9.272, 12.083], [0.999, 1.764, 8.747], [5.159, 6.437, 11.688], [2.16, 6.698, 7.574], [0.926, 7.616, 9.768], [7.537, 5.212, 12.496], [4.944, 6.432, 7.111], [1.363, 0.512, 6.094], [9.016, 3.141, 10.402], [10.253, 8.632, 12.018], [7.773, 0.113, 8.338], [3.636, 1.104, 9.913], [8.379, 9.39, 6.168], [5.782, 5.953, 14.227], [7.14, 9.61, 7.225], [4.124, 10.233, 6.975], [3.674, 7.267, 7.746], [7.941, 2.716, 12.952], [10.28, 2.947, 6.575], [1.003, 7.777, 11.368], [9.204, 9.268, 13.077], [3.412, 9.57, 12.359], [8.606, 4.197, 13.17], [10.154, 4.296, 12.598], [0.056, 8.493, 7.631], [9.87, 8.713, 6.178], [7.566, 1.175, 13.138], [2.7, 10.298, 13.616], [2.407, 8.411, 11.868], [5.123, 4.048, 12.433], [8.446, 0.153, 16.984], [2.869, 1.614, 15.589], [9.252, 5.818, 6.628], [8.962, 2.128, 7.113], [6.111, 8.544, 10.627], [1.746, 4.886, 15.723], [9.746, 4.379, 5.984], [3.961, 7.389, 9.341], [6.796, 8.162, 7.889], [7.65, 5.815, 7.033], [4.055, 0.388, 8.468], [0.745, 3.134, 7.89], [3.69, 10.459, 11.033], [5.118, 6.59, 22.985], [8.667, 4.049, 20.638], [5.11, 0.15, 19.119], [8.584, 5.534, 19.253], [5.118, 2.706, 24.459], [6.852, 8.222, 20.461], [3.368, 4.002, 24.088], [1.532, 0.174, 18.97], [1.618, 2.706, 24.461], [6.87, 9.253, 24.086], [10.368, 0.223, 22.7], [6.868, 2.752, 22.504], [1.508, 9.349, 20.464], [5.121, 7.958, 24.456], [5.118, 10.398, 24.511], [6.857, 4.357, 18.894], [3.366, 2.751, 22.504], [1.577, 5.648, 18.954], [3.368, 9.252, 24.086], [8.649, 9.366, 20.728], [6.866, 4.002, 24.088], [10.385, 2.915, 20.299], [6.87, 9.594, 18.958], [5.49, 2.798, 16.541], [3.368, 0.224, 22.697], [6.857, 1.589, 18.747], [8.616, 6.588, 22.986], [10.372, 8.003, 22.5], [8.894, 7.91, 16.683], [8.556, 1.583, 20.817], [10.369, 9.25, 24.088], [3.455, 4.114, 18.398], [3.37, 5.475, 22.699], [1.519, 5.938, 16.901], [5.041, 1.548, 20.688], [1.618, 6.588, 22.984], [5.067, 9.32, 20.658], [8.832, 4.42, 14.757], [1.63, 4.1, 20.333], [8.619, 7.957, 24.457], [8.618, 10.399, 24.515], [6.812, 2.988, 20.343], [10.226, 4.142, 18.556], [1.601, 6.844, 20.843], [10.369, 2.75, 22.506], [8.564, 0.26, 19.266], [10.322, 8.145, 20.416], [3.345, 2.931, 20.28], [1.701, 1.549, 20.716], [5.12, 1.339, 22.986], [3.37, 8.001, 22.502], [1.618, 5.148, 24.512], [5.118, 5.148, 24.513], [5.186, 5.642, 19.019], [1.618, 1.338, 22.988], [8.62, 2.708, 24.461], [6.946, 6.84, 19.037], [4.998, 4.077, 20.52], [8.615, 5.148, 24.515], [6.867, 5.474, 22.699], [3.358, 9.595, 18.813], [6.872, 8.003, 22.501], [1.618, 7.957, 24.455], [6.871, 0.226, 22.698], [1.619, 10.398, 24.514], [3.333, 8.168, 20.388], [10.367, 4.002, 24.09], [5.45, 0.184, 17.02], [5.111, 6.835, 20.817], [8.63, 6.842, 20.903], [8.62, 1.34, 22.989], [10.366, 5.474, 22.701], [4.272, 7.098, 15.04], [10.352, 6.708, 19.008], [3.265, 1.636, 18.491], [8.612, 5.503, 17.187], [3.685, 2.817, 16.859], [1.165, 10.032, 16.876], [3.311, 6.722, 18.975], [7.038, 1.003, 14.679], [10.417, 2.023, 11.7], [3.252, 4.272, 15.743], [6.803, 1.34, 16.546], [8.288, 2.627, 16.8], [2.723, 8.769, 16.094], [4.887, 9.048, 12.851], [9.428, 4.015, 16.543], [10.348, 1.436, 18.91], [5.266, 6.158, 17.09], [1.511, 5.388, 14.205], [6.987, 7.073, 16.514], [3.669, 2.097, 13.145], [9.8, 9.44, 16.531], [10.124, 9.429, 18.662]]}, "structure_after_r2SCAN": {"cell_angstrom": [10.5, 10.5, 30.0], "elements": "O O O O O O Si O O O O O Si Si O O Si O O Si O O Si Si O O O Si O Si Si O O O O O Si O O O Si O O Si Si Si O Si Si Si Si Si O O Si Si O O O O O Si O O Si O O O O O O O Hf O Hf Hf O Hf Hf Hf O Hf O O O O O O O Hf Hf O Hf Hf O O O O Hf O O O Hf O O O O Hf O O O O O Hf O O O Hf Hf Hf O Hf O O O Hf Hf O O O O O O O O O O Hf Hf O O O Hf O Hg O O O Ta O O O Hg O Ta O Hg O Ta O O O Hg O Ta O", "tags": "1101110100001111010000111111010101100110101000101111100111111001100000012111212122221221212121112122112121121112211121111222212211221222212111221111111111111111111111", "positions_angstrom": [[0.309, 3.042, 15.873], [0.741, 1.434, 13.455], [5.738, 10.232, 6.597], [9.564, 8.818, 14.59], [2.135, 3.768, 11.998], [4.221, 2.218, 10.757], [6.43, 6.566, 7.825], [0.753, 6.01, 11.872], [1.25, 0.537, 7.71], [0.655, 1.933, 5.59], [3.642, 8.702, 7.035], [6.142, 5.999, 9.347], [5.683, 5.22, 12.737], [5.257, 6.995, 10.264], [10.076, 1.164, 9.299], [6.395, 0.151, 12.035], [0.728, 7.141, 8.226], [2.086, 1.653, 9.868], [9.621, 7.134, 5.68], [8.644, 1.46, 8.565], [10.139, 5.967, 7.984], [3.02, 0.403, 5.917], [3.596, 2.957, 12.112], [2.178, 0.981, 13.938], [7.51, 8.384, 12.829], [8.778, 0.085, 12.939], [7.861, 2.324, 9.714], [0.905, 4.643, 12.674], [0.461, 9.756, 5.485], [6.191, 9.033, 12.088], [0.999, 1.764, 8.747], [4.994, 6.194, 11.617], [2.16, 6.698, 7.574], [0.854, 7.501, 9.788], [7.272, 4.913, 12.475], [4.944, 6.432, 7.111], [1.363, 0.512, 6.094], [8.86, 3.028, 10.52], [10.134, 8.418, 12.014], [7.773, 0.113, 8.338], [3.57, 0.948, 9.956], [8.379, 9.39, 6.168], [5.571, 5.886, 14.177], [7.14, 9.61, 7.225], [4.124, 10.233, 6.975], [3.674, 7.267, 7.746], [7.67, 2.396, 12.936], [10.28, 2.947, 6.575], [0.868, 7.523, 11.393], [9.035, 8.974, 13.08], [3.271, 9.264, 12.284], [8.328, 3.88, 13.141], [9.882, 4.034, 12.607], [0.056, 8.493, 7.631], [9.87, 8.713, 6.178], [7.341, 0.857, 13.158], [2.503, 9.942, 13.52], [2.321, 8.037, 11.868], [4.784, 3.882, 12.634], [7.879, -0.573, 16.916], [2.422, 1.025, 15.564], [9.252, 5.818, 6.628], [8.962, 2.128, 7.113], [6.048, 8.374, 10.619], [1.313, 4.311, 15.684], [9.746, 4.379, 5.984], [3.961, 7.389, 9.341], [6.796, 8.162, 7.889], [7.65, 5.815, 7.033], [4.055, 0.388, 8.468], [0.745, 3.134, 7.89], [3.469, 10.191, 10.96], [4.533, 5.783, 22.899], [8.111, 3.265, 20.544], [4.547, -0.586, 19.005], [7.996, 4.783, 19.195], [4.532, 1.899, 24.373], [6.272, 7.478, 20.385], [2.783, 3.195, 24.003], [0.992, -0.552, 18.924], [1.033, 1.899, 24.375], [6.284, 8.446, 24.0], [9.783, -0.584, 22.614], [6.283, 1.945, 22.418], [0.935, 8.575, 20.378], [4.536, 7.151, 24.37], [4.533, 9.591, 24.425], [6.262, 3.629, 18.852], [2.781, 1.944, 22.418], [1.01, 4.902, 18.93], [2.783, 8.445, 24.0], [8.078, 8.599, 20.648], [6.281, 3.195, 24.003], [9.824, 2.15, 20.227], [6.295, 8.868, 18.883], [5.036, 2.203, 16.529], [2.783, -0.583, 22.611], [6.363, 0.891, 18.637], [8.031, 5.781, 22.901], [9.786, 7.196, 22.414], [8.478, 7.187, 16.38], [7.967, 0.802, 20.75], [9.783, 8.443, 24.002], [2.894, 3.438, 18.375], [2.784, 4.668, 22.614], [0.979, 5.289, 16.897], [4.506, 0.778, 20.596], [1.033, 5.781, 22.898], [4.488, 8.571, 20.555], [8.479, 4.043, 14.737], [1.065, 3.328, 20.292], [8.034, 7.15, 24.372], [8.033, 9.592, 24.43], [6.24, 2.233, 20.276], [9.738, 3.402, 18.474], [1.022, 6.069, 20.765], [9.784, 1.943, 22.421], [7.997, -0.497, 19.195], [9.743, 7.38, 20.341], [2.795, 2.191, 20.234], [1.142, 0.776, 20.641], [4.534, 0.532, 22.9], [2.784, 7.194, 22.416], [1.033, 4.341, 24.426], [4.533, 4.341, 24.427], [4.613, 4.938, 18.913], [1.033, 0.531, 22.902], [8.034, 1.9, 24.375], [6.395, 6.12, 18.96], [4.428, 3.32, 20.475], [8.029, 4.341, 24.429], [6.282, 4.667, 22.613], [2.797, 8.877, 18.731], [6.287, 7.196, 22.415], [1.033, 7.149, 24.369], [6.286, -0.581, 22.612], [1.034, 9.59, 24.428], [2.762, 7.431, 20.311], [9.782, 3.195, 24.004], [4.949, -0.456, 16.896], [4.548, 6.076, 20.73], [8.049, 6.069, 20.834], [8.035, 0.532, 22.904], [9.781, 4.667, 22.615], [3.837, 6.682, 15.006], [9.769, 5.951, 18.949], [2.775, 0.946, 18.43], [8.043, 4.788, 17.174], [3.224, 2.196, 16.836], [0.65, 9.433, 16.861], [2.742, 6.004, 18.912], [6.658, 0.567, 14.613], [10.185, 1.755, 11.69], [2.811, 3.675, 15.744], [6.323, 0.718, 16.498], [7.895, 1.963, 16.643], [2.154, 8.258, 15.959], [4.742, 8.788, 12.805], [8.995, 3.395, 16.48], [9.773, 0.678, 18.854], [4.749, 5.531, 17.014], [1.218, 4.998, 14.219], [6.542, 6.372, 16.407], [3.38, 1.824, 13.235], [9.299, 8.767, 16.508], [9.554, 8.662, 18.577]]}, "run_times": ["melt and quench of 2 cells with the learned potential PET-MAD, 64 runs (166 atoms): 2,967 to 5,848 s each on 4 vCPUs (AMD EPYC, Intel Xeon).", "r²SCAN relaxation, 120 runs (166 atoms): 178 to 1,209 s each on 16 vCPUs (AMD EPYC, Intel Xeon).", "HSE06 single point, 3 runs (166 atoms): 631 to 930 s each on 16 vCPUs (AMD EPYC, Intel Xeon)."]}